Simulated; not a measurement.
{"series": "cyclo[CH2CH2CHCHCH]*, on the clean faces of conductors", "what_changes": "the face", "about": "These values are gathered from the members' own records, and the series may have further members that aren't given here. A pair of members is compared in the methods that have both. The methods disagree on it if two put it in opposite orders, each by more than any stated margin, and it's otherwise too close to tell if one is within that margin. Signs are counted likewise. A percentage is null where the mean size is within the margin. Agreement between methods doesn't show that they're right.", "quantities": [{"quantity": "the energy of 5 CH4(g) → cyclo[CH2CH2CHCHCH]* + 6.5 H2(g), in eV", "methods_and_checks": ["Plane-wave PAW DFT. rev-vdW-DF2 made the structures and vibrations, from starts that learned potentials proposed, and r²SCAN+rVV10, optB88-vdW and RPBE are single points on those structures. optB88-vdW is close kin to rev-vdW-DF2, so their agreement shows little, and RPBE has no dispersion, so it binds large fragments too weakly. A star marks what is adsorbed. Each fragment is alone in its cell on a clean face, where a film that grows is crowded and rough. Energies are electronic, with no zero-point energy unless they say so. Against 9 binding energies of H, O and small molecules on Ru, Rh and Ir, derived from measurements, the mean absolute error was 0.33 eV (29% of the mean size) in rev-vdW-DF2, 0.49 (43%) in r²SCAN+rVV10, 0.33 (29%) in optB88-vdW and 0.29 (25%) in RPBE. In rev-vdW-DF2, all of them were too strong. RPBE's error is mostly that of NH₃ and two alkanes, which it binds too weakly or not at all. In rev-vdW-DF2, 7 differences between them of over 0.2 eV (0.61 on average) were 25% off, and 100% had the right sign. So rev-vdW-DF2 missed our pass mark (0.2 eV and 25%, with differences under 50% off and 85% right in sign). Trends between faces are barely tested. No measured case had a halogen, a precursor or a large ligand, or was on Mo or a compound."], "members": [{"member": "Al₃Sc(111)", "rev-vdW-DF2": 4.55, "r²SCAN+rVV10": 5.18, "optB88-vdW": 4.52, "RPBE": 6.06}, {"member": "Al₃Ta(110)", "rev-vdW-DF2": 4.34, "r²SCAN+rVV10": 5.01, "optB88-vdW": 4.28, "RPBE": 5.72}, {"member": "Al₃Ti(110)", "rev-vdW-DF2": 4.65, "r²SCAN+rVV10": 5.32, "optB88-vdW": 4.59, "RPBE": 6.01}, {"member": "C49-TiSi₂(021)", "rev-vdW-DF2": 4.32, "r²SCAN+rVV10": 4.89, "optB88-vdW": 4.3, "RPBE": 5.94}, {"member": "C54-TiSi₂(111)", "rev-vdW-DF2": 4.69, "r²SCAN+rVV10": 5.31, "optB88-vdW": 4.65, "RPBE": 6.14}, {"member": "C54-TiSi₂(131)", "rev-vdW-DF2": 4.05, "r²SCAN+rVV10": 4.64, "optB88-vdW": 4.04, "RPBE": 5.78}, {"member": "Co(0001)", "rev-vdW-DF2": 4.12, "r²SCAN+rVV10": 4.72, "optB88-vdW": 4.2, "RPBE": 6.12}, {"member": "CoAl(110)", "rev-vdW-DF2": 3.98, "r²SCAN+rVV10": 4.45, "optB88-vdW": 4.09, "RPBE": 5.73}, {"member": "CoSi(100)", "rev-vdW-DF2": 3.81, "r²SCAN+rVV10": 4.31, "optB88-vdW": 3.82, "RPBE": 5.48}, {"member": "CoSi₂(110)", "rev-vdW-DF2": 4.21, "r²SCAN+rVV10": 4.7, "optB88-vdW": 4.22, "RPBE": 5.83}, {"member": "CoSi₂(111)", "rev-vdW-DF2": 4.43, "r²SCAN+rVV10": 4.8, "optB88-vdW": 4.54, "RPBE": 6.11}, {"member": "CsCl-type RuSi(110)", "rev-vdW-DF2": 4.37, "r²SCAN+rVV10": 4.99, "optB88-vdW": 4.43, "RPBE": 6.17}, {"member": "Cu(111)", "rev-vdW-DF2": 5.08, "r²SCAN+rVV10": 5.44, "optB88-vdW": 5.06, "RPBE": 6.83}, {"member": "D0₂₃-ZrAl₃(110)", "rev-vdW-DF2": 4.26, "r²SCAN+rVV10": 4.88, "optB88-vdW": 4.2, "RPBE": 5.62}, {"member": "HfN(100)", "rev-vdW-DF2": 3.89, "r²SCAN+rVV10": 4.22, "optB88-vdW": 3.72, "RPBE": 5.53}, {"member": "HfSi(210)", "rev-vdW-DF2": 4.58, "r²SCAN+rVV10": 5.2, "optB88-vdW": 4.59, "RPBE": 6.25}, {"member": "Ir(100)", "rev-vdW-DF2": 3.12, "r²SCAN+rVV10": 3.45, "optB88-vdW": 3.22, "RPBE": 5.09}, {"member": "Ir(111)", "rev-vdW-DF2": 3.53, "r²SCAN+rVV10": 3.92, "optB88-vdW": 3.58, "RPBE": 5.45}, {"member": "Ir(211)", "rev-vdW-DF2": 2.7, "r²SCAN+rVV10": 3.0, "optB88-vdW": 2.76, "RPBE": 4.44}, {"member": "IrAl(110)", "rev-vdW-DF2": 3.93, "r²SCAN+rVV10": 4.39, "optB88-vdW": 4.04, "RPBE": 5.63}, {"member": "IrSi(011)", "rev-vdW-DF2": 3.68, "r²SCAN+rVV10": 4.0, "optB88-vdW": 3.76, "RPBE": 5.32}, {"member": "MnP-type RhSi(011)", "rev-vdW-DF2": 4.0, "r²SCAN+rVV10": 4.45, "optB88-vdW": 4.02, "RPBE": 5.63}, {"member": "Mo(110)", "rev-vdW-DF2": 3.4, "r²SCAN+rVV10": 3.83, "optB88-vdW": 3.51, "RPBE": 5.26}, {"member": "Mo(111)", "rev-vdW-DF2": 3.43, "r²SCAN+rVV10": 3.85, "optB88-vdW": 3.52, "RPBE": 5.31}, {"member": "Mo(321)", "rev-vdW-DF2": 3.09, "r²SCAN+rVV10": 3.46, "optB88-vdW": 3.15, "RPBE": 4.69}, {"member": "Mo₃Si(110)", "rev-vdW-DF2": 4.31, "r²SCAN+rVV10": 4.92, "optB88-vdW": 4.29, "RPBE": 5.87}, {"member": "Mo₅Si₃(110)", "rev-vdW-DF2": 4.13, "r²SCAN+rVV10": 4.69, "optB88-vdW": 4.14, "RPBE": 5.77}, {"member": "NbSi₂(10-12)", "rev-vdW-DF2": 4.06, "r²SCAN+rVV10": 4.56, "optB88-vdW": 4.13, "RPBE": 5.7}, {"member": "Ni(111)", "rev-vdW-DF2": 4.03, "r²SCAN+rVV10": 4.57, "optB88-vdW": 4.07, "RPBE": 5.96}, {"member": "NiSi(010)", "rev-vdW-DF2": 3.61, "r²SCAN+rVV10": 3.92, "optB88-vdW": 3.62, "RPBE": 5.28}, {"member": "NiSi(111)", "rev-vdW-DF2": 3.09, "r²SCAN+rVV10": 3.44, "optB88-vdW": 3.09, "RPBE": 4.75}, {"member": "NiSi₂(111)", "rev-vdW-DF2": 4.08, "r²SCAN+rVV10": 4.6, "optB88-vdW": 4.02, "RPBE": 5.63}, {"member": "Ni₂Al₃(10-11)", "rev-vdW-DF2": 3.57, "r²SCAN+rVV10": 4.19, "optB88-vdW": 3.48, "RPBE": 5.06}, {"member": "Pt(111)", "rev-vdW-DF2": 3.41, "r²SCAN+rVV10": 3.71, "optB88-vdW": 3.44, "RPBE": 5.32}, {"member": "PtSi(011)", "rev-vdW-DF2": 3.54, "r²SCAN+rVV10": 3.85, "optB88-vdW": 3.59, "RPBE": 5.07}, {"member": "Rh(100)", "rev-vdW-DF2": 3.37, "r²SCAN+rVV10": 3.69, "optB88-vdW": 3.41, "RPBE": 5.32}, {"member": "Rh(111)", "rev-vdW-DF2": 3.59, "r²SCAN+rVV10": 3.92, "optB88-vdW": 3.66, "RPBE": 5.57}, {"member": "Rh(211)", "rev-vdW-DF2": 3.11, "r²SCAN+rVV10": 3.48, "optB88-vdW": 3.12, "RPBE": 4.86}, {"member": "RhAl(110)", "rev-vdW-DF2": 4.23, "r²SCAN+rVV10": 4.75, "optB88-vdW": 4.3, "RPBE": 5.93}, {"member": "Ru(0001)", "rev-vdW-DF2": 3.5, "r²SCAN+rVV10": 3.86, "optB88-vdW": 3.62, "RPBE": 5.51}, {"member": "Ru(10-11)", "rev-vdW-DF2": 3.21, "r²SCAN+rVV10": 3.55, "optB88-vdW": 3.39, "RPBE": 5.24}, {"member": "Ru(10-15)", "rev-vdW-DF2": 3.02, "r²SCAN+rVV10": 3.4, "optB88-vdW": 3.03, "RPBE": 4.72}, {"member": "RuAl(100)", "rev-vdW-DF2": 4.19, "r²SCAN+rVV10": 4.91, "optB88-vdW": 4.12, "RPBE": 5.6}, {"member": "RuAl(110)", "rev-vdW-DF2": 3.75, "r²SCAN+rVV10": 4.22, "optB88-vdW": 3.88, "RPBE": 5.49}, {"member": "ScSi(010)", "rev-vdW-DF2": 4.11, "r²SCAN+rVV10": 4.69, "optB88-vdW": 3.98, "RPBE": 5.55}, {"member": "TaSi₂(10-12)", "rev-vdW-DF2": 4.1, "r²SCAN+rVV10": 4.56, "optB88-vdW": 4.17, "RPBE": 5.74}, {"member": "TiN(100)", "rev-vdW-DF2": 4.65, "r²SCAN+rVV10": 5.06, "optB88-vdW": 4.49, "RPBE": 6.34}, {"member": "TiSi(210)", "rev-vdW-DF2": 4.63, "r²SCAN+rVV10": 5.28, "optB88-vdW": 4.6, "RPBE": 6.22}, {"member": "Ti₅Si₃(0001)", "note": "It has no spin in r²SCAN+rVV10, which would make the slab a stronger magnet. Its energy includes rev-vdW-DF2's change with spin less the clean slab's, of -0.02 eV. It had the program's warning on its electronic state: unconfirmed state.", "rev-vdW-DF2": 3.3, "r²SCAN+rVV10": 3.85, "optB88-vdW": 3.41, "RPBE": 5.3}, {"member": "W(110)", "rev-vdW-DF2": 3.3, "r²SCAN+rVV10": 3.6, "optB88-vdW": 3.48, "RPBE": 5.2}, {"member": "ZrSi₂(021)", "rev-vdW-DF2": 4.09, "r²SCAN+rVV10": 4.64, "optB88-vdW": 4.07, "RPBE": 5.72}, {"member": "hexagonal MoSi₂(10-11)", "rev-vdW-DF2": 4.26, "r²SCAN+rVV10": 4.7, "optB88-vdW": 4.28, "RPBE": 6.1}, {"member": "tetragonal MoSi₂(110)", "rev-vdW-DF2": 4.01, "r²SCAN+rVV10": 4.59, "optB88-vdW": 4.1, "RPBE": 5.92}, {"member": "tetragonal MoSi₂(112)", "note": "It moves an atom of the slab by 1.2 Å, so it doesn't simply lie on the face as that was cut.", "rev-vdW-DF2": 3.9, "r²SCAN+rVV10": 4.44, "optB88-vdW": 3.84, "RPBE": 5.43}, {"member": "β-Mo₂N(001)", "rev-vdW-DF2": 3.15, "r²SCAN+rVV10": 3.6, "optB88-vdW": 3.27, "RPBE": 5.32}, {"member": "γ-TiAl(110)", "rev-vdW-DF2": 4.77, "r²SCAN+rVV10": 5.45, "optB88-vdW": 4.71, "RPBE": 6.09}, {"member": "δ-Ni₂Si(100)", "rev-vdW-DF2": 3.9, "r²SCAN+rVV10": 4.4, "optB88-vdW": 3.93, "RPBE": 5.57}, {"member": "η₂-CuAl(001)", "rev-vdW-DF2": 3.99, "r²SCAN+rVV10": 4.73, "optB88-vdW": 3.83, "RPBE": 5.54}, {"member": "θ-CuAl₂(001)", "rev-vdW-DF2": 4.03, "r²SCAN+rVV10": 4.56, "optB88-vdW": 3.92, "RPBE": 5.47}, {"member": "θ-CuAl₂(101)", "rev-vdW-DF2": 4.68, "r²SCAN+rVV10": 5.2, "optB88-vdW": 4.64, "RPBE": 6.15}], "agreement": {"margin": 0.05, "all methods but RPBE": {"on_each_member's_sign": {"agree": 60, "disagree": 0}, "on_each_pair's_order": {"agree": 1527, "disagree": 55, "too_close_to_tell": 188}}, "all methods": {"on_each_member's_sign": {"agree": 60, "disagree": 0}, "on_each_pair's_order": {"agree": 1394, "disagree": 159, "too_close_to_tell": 217}}, "r²SCAN+rVV10 against rev-vdW-DF2": {"on_each_member's_sign": {"agree": 60, "disagree": 0}, "on_each_pair's_order": {"agree": 1597, "disagree": 18, "too_close_to_tell": 155}, "mean_difference": 0.485, "mean_absolute_difference_as_percent_of_the_mean_size": 12.4, "mean_absolute_difference_in_changes_between_members_as_percent_of_their_mean_size": 23.8}, "optB88-vdW against rev-vdW-DF2": {"on_each_member's_sign": {"agree": 60, "disagree": 0}, "on_each_pair's_order": {"agree": 1584, "disagree": 17, "too_close_to_tell": 169}, "mean_difference": 0.0175, "mean_absolute_difference_as_percent_of_the_mean_size": 1.7, "mean_absolute_difference_in_changes_between_members_as_percent_of_their_mean_size": 15.3}, "RPBE against rev-vdW-DF2": {"on_each_member's_sign": {"agree": 60, "disagree": 0}, "on_each_pair's_order": {"agree": 1457, "disagree": 99, "too_close_to_tell": 214}, "mean_difference": 1.69, "mean_absolute_difference_as_percent_of_the_mean_size": 43.2, "mean_absolute_difference_in_changes_between_members_as_percent_of_their_mean_size": 36.9}}}]}